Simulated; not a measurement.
{"formula": "K3SbS4", "space_group": "Cmc2_1", "property": "relaxed structure and ground state", "method": {"name": "LAK", "program": "VASP 6.6.1", "in_general": "The crystal is relaxed with density functional theory in VASP, a plane-wave PAW code, using LAK, a meta-GGA functional, with spin. DFT starts from a learned potential's guess (PET-MAD or PET-OMat) where that lies near the starting structure, and from the starting structure too where the guess goes far. A few collinear magnetic orders are tried wherever a moment survives, and the relaxation keeps the starting symmetry unless such an order lowers it. All this is at 0 K, for perfectly ordered crystals, without zero-point energy, spin–orbit coupling, a Hubbard U or long-range dispersion forces. VASP gives the energies, forces and stresses, and our own optimiser moves the atoms and the cell, with the stress corrected for the finite cutoff."}, "structure": {"cell": {"a": 10.693, "b": 11.388, "c": 7.697}, "sites": [["K", "4a", 0, 0.1959, 0], ["K", "8b", 0.2187, 0.4643, 0.0062], ["Sb", "4a", 0, 0.2558, 0.5012], ["S", "4a", 0, 0.0705, 0.3622], ["S", "4a", 0, 0.407, 0.2901], ["S", "8b", 0.1798, 0.2741, 0.6767]], "relaxed_in": "LAK", "starting_structure": "a measured one from the Crystallography Open Database", "before_relaxation": {"space_group": "Cmc2_1", "cell": {"a": 10.712, "b": 11.289, "c": 7.705}, "sites": [["K", "4a", 0, 0.2007, 0], ["K", "8b", 0.2232, 0.4699, 0.0078], ["Sb", "4a", 0, 0.2547, 0.4996], ["S", "4a", 0, 0.071, 0.3553], ["S", "4a", 0, 0.4091, 0.2957], ["S", "8b", 0.1778, 0.2692, 0.6748]]}}, "values": {"volume_Å3_per_atom": 29.29, "density_g_per_cm3": 2.6, "formation_energy_eV_per_atom": -1.106, "band_gap_eV": 2.81, "least_direct_gap_eV": 2.81, "magnetic_order": "none"}, "measured": ["Measured at an unlisted temperature: a = 10.712 Å, b = 11.289 Å and c = 7.705 Å (Bensch and Dürichen, Zeitschrift für Kristallographie - New Crystal Structures 212, 95, 1997; COD 8103946). The relaxed volume is 0.6% larger. In the measured cell, the relaxed fractional coordinates put every atom within 0.09 Å of its measured place."], "notes_on_the_results": {"notes": ["Relaxed K₃SbS₄: space group Cmc2_1, 16 atoms in the primitive cell, 29.29 Å³ per atom, 2.60 g/cm³", "Neighbours: K1 has 7 S (5 at 3.13 to 3.28 and 2 at 3.70 Å). K2 has 6 S at 3.20 to 3.36 Å. Sb has 4 S (2 at 2.36 and 2 at 2.37 Å) [SbS₄ tetrahedron]. S1 has 1 Sb at 2.37 Å and 4 K (1 at 3.13, 1 at 3.21 and 2 at 3.23 Å). S2 has 1 Sb at 2.37 Å and 5 K (2 at 3.22, 2 at 3.27 and 1 at 3.28 Å). S3 has 1 Sb at 2.36 Å and 5 K at 3.20 to 3.70 Å. The shortest K–K distance is 3.85 Å and K–Sb 3.90 Å.", "Formation energy: −1.106 eV per atom, from bcc K (space group Im-3m), rhombohedral Sb (space group R-3m) and orthorhombic S₈ (space group Fddd).", "Magnetism: no moments survive from a start with parallel spins.", "Band gap (LAK): 2.81 eV, direct, at Γ."]}, "run_times": {"this_calculation": ["VASP, LAK single point, 2 runs (16 atoms): 6.3 min (48 k-points) and 6.7 min (16 k-points, spin-polarised, light settings) on 4 vCPUs (AMD EPYC).", "The learned potential PET-OMat, finite-difference Hessian to precondition DFT's relaxation (16 atoms): 9 s on 4 vCPUs (Intel Xeon).", "VASP, LAK relaxation (16 atoms, 16 k-points, 5 steps): 4.4 min on 16 vCPUs (Intel Xeon).", "VASP, LAK single point with band energies (16 atoms, 3×3×3 k-mesh, bands at 53 k-points): 5.2 min on 16 vCPUs (AMD EPYC).", "Together these used 3.4 vCPU-hours."]}}